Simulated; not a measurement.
{"material": "amorphous Sr₀.₈Ta₀.₂O₁.₁₁N₀.₁₂ on Si", "family": "amorphous insulators on silicon, germanium and other cubic channels", "design": {"channel": "Si", "host": "Sr", "guest": "Ta", "share": 0.2, "nitrogen": 0.1}, "what": "one cell of amorphous Sr₀.₈Ta₀.₂O₁.₁₁N₀.₁₂", "formula": "Sr36Ta9N5O51", "method": "Quenched from the melt with the learned potential PET-MAD, which also gave the vibrations, and relaxed with its cell in r²SCAN (our DFT code). The gap with vibrations is from one snapshot, so its difference from the gap at rest is noisy. A gap is at Γ. It passes over one filled level for every 20 anions, and up to as many empty ones that are spread over fewer than ten atoms. Our DFT code is version 0.2.0, and VASP is version 6.6.1, in our patched build r10. PET-MAD gives forces in two ways, as the gradient of its energy and by a quicker direct prediction, which needn't agree with it. This cell was quenched with the gradient, and the glasses in the method's own check against measurements with the direct forces. The optical permittivity is from r²SCAN in VASP.", "check_against_measurements": {"summary": "This method failed its check, against internal photoemission from one group on 12 channels and photoemission from seven groups on silicon. Between channels, a change in the insulator's conduction edge over the channel's valence edge was 0.68 eV off (root mean square), where 0.5 was allowed and predicting no change gives 0.70. A change of insulator was 0.69 eV off for electrons, against 0.64, and 0.87 for holes, against 0.92. Without silica, both were about twice as far off as predicting no change. Against internal photoemission, the conduction edges of insulators other than silica lay 0.5 eV too low on silicon, on average, and 0.5 eV too high on germanium. Barriers for holes were 0.7 eV too high on average, and Al₂O₃'s and HfO₂'s on silicon 0.9 to 2.3 eV too high. Nine of the alloy channels weren't compared, SiGe among them. The channel's gap, which the barrier for electrons subtracts, is unchecked, as are the density, the permittivity and the bonds.", "properties": {}}, "caveats": ["By our own rule, a cell is partly crystallised if its cations' strongest Bragg peak is over half a perfect crystal's. Glassy ones have 0.15 to 0.4 of it, and some lie between.", "The hybrid's gaps of these glasses can miss those of real films by about 2 eV either way. Silica's is 9.9 eV against a measured 8.9 (Afanas'ev and Stesmans, 2000)."], "quench_ps": 13.8, "partly_crystallised": false, "density_g_cm3": 4.979, "optical_permittivity_zz": 3.39, "gap_ev": {"r2scan": 2.802, "hse06": 3.583, "dielectric_dependent_pbe0": 4.646, "dielectric_dependent_pbe0_with_vibrations": 4.528}, "cations": {"Sr": {"anions_around": 5.556, "median_bond_angstrom": 2.535}, "Ta": {"anions_around": 5.222, "median_bond_angstrom": 1.955}}, "largest_force_left_ev_angstrom": 0.026, "structure_from_learned_potential": {"lattice_angstrom": [[12.388, 0.0, 0.0], [0.0, 12.388, 0.0], [0.0, 0.0, 12.388]], "sites_fractional": [["Sr", 0.7003, 0.2693, 0.3426], ["Sr", 0.9282, 0.4413, 0.3352], ["Sr", 0.5274, 0.7077, 0.5164], ["O", 0.1655, 0.2293, 0.8558], ["Sr", 0.3819, 0.3703, 0.3923], ["O", 0.494, 0.3106, 0.7744], ["O", 0.1769, 0.9695, 0.6216], ["Sr", 0.1344, 0.6508, 0.4425], ["O", 0.1466, 0.8435, 0.3823], ["Ta", 0.1828, 0.9336, 0.2537], ["O", 0.386, 0.5002, 0.8104], ["Sr", 0.3645, 0.7232, 0.2305], ["Ta", 0.5323, 0.4638, 0.772], ["O", 0.1259, 0.9839, 0.8813], ["N", 0.657, 0.4139, 0.6687], ["Sr", 0.9901, 0.9874, 0.0197], ["O", 0.8639, 0.904, 0.4193], ["Sr", 0.0651, 0.8327, 0.7395], ["Sr", 0.2835, 0.131, 0.5193], ["Sr", 0.9846, 0.521, 0.6861], ["Ta", 0.5819, 0.5111, 0.2764], ["Sr", 0.9905, 0.7512, 0.1982], ["O", 0.0075, 0.4274, 0.5173], ["O", 0.1891, 0.7895, 0.1788], ["O", 0.0142, 0.7633, 0.9985], ["O", 0.9754, 0.6258, 0.3372], ["O", 0.102, 0.2222, 0.5634], ["Sr", 0.4457, 0.7382, 0.8527], ["Sr", 0.3089, 0.8708, 0.4929], ["O", 0.4174, 0.8163, 0.6549], ["Sr", 0.5083, 0.0422, 0.338], ["Sr", 0.037, 0.3498, 0.9297], ["Sr", 0.7566, 0.9934, 0.5574], ["O", 0.7265, 0.6233, 0.5466], ["Ta", 0.1481, 0.3633, 0.5345], ["O", 0.8582, 0.384, 0.986], ["Sr", 0.8904, 0.2515, 0.567], ["Sr", 0.427, 0.2842, 0.0794], ["O", 0.4948, 0.9263, 0.8221], ["Sr", 0.1177, 0.212, 0.24], ["O", 0.8227, 0.705, 0.0862], ["N", 0.5637, 0.4743, 0.4311], ["Sr", 0.2932, 0.967, 0.7801], ["O", 0.792, 0.4009, 0.4667], ["O", 0.0238, 0.6986, 0.5997], ["O", 0.9188, 0.2395, 0.2876], ["O", 0.6514, 0.8396, 0.6725], ["Sr", 0.3013, 0.6244, 0.6728], ["Sr", 0.5151, 0.1289, 0.8474], ["Ta", 0.2071, 0.1518, 0.9914], ["O", 0.6208, 0.49, 0.8895], ["N", 0.2343, 0.2688, 0.0843], ["Ta", 0.6833, 0.4776, 0.5319], ["Ta", 0.6524, 0.0817, 0.0972], ["Sr", 0.0517, 0.1204, 0.7426], ["O", 0.5292, 0.9233, 0.5001], ["O", 0.333, 0.6792, 0.4693], ["Sr", 0.0402, 0.983, 0.4843], ["Sr", 0.701, 0.9365, 0.8517], ["O", 0.6286, 0.0551, 0.7025], ["O", 0.6036, 0.9518, 0.0386], ["O", 0.527, 0.6017, 0.692], ["O", 0.6603, 0.189, 0.987], ["N", 0.7119, 0.4533, 0.2263], ["O", 0.8842, 0.8733, 0.8663], ["O", 0.7179, 0.1727, 0.4993], ["O", 0.0277, 0.9476, 0.2164], ["Sr", 0.2003, 0.8099, 0.9875], ["O", 0.246, 0.7582, 0.8079], ["Sr", 0.2968, 0.3327, 0.7641], ["Sr", 0.7613, 0.3206, 0.8339], ["O", 0.418, 0.0593, 0.6513], ["Sr", 0.8573, 0.2394, 0.1035], ["N", 0.3483, 0.1154, 0.9427], ["Sr", 0.865, 0.0347, 0.2825], ["O", 0.9214, 0.0589, 0.6213], ["O", 0.1809, 0.3764, 0.3853], ["O", 0.3479, 0.9171, 0.2774], ["Sr", 0.4001, 0.9726, 0.075], ["O", 0.1709, 0.4679, 0.6547], ["O", 0.7058, 0.7489, 0.9144], ["Sr", 0.5545, 0.2128, 0.5913], ["O", 0.9346, 0.3236, 0.7543], ["O", 0.4664, 0.4325, 0.2162], ["O", 0.887, 0.6261, 0.8434], ["O", 0.5616, 0.6625, 0.2526], ["Ta", 0.5218, 0.9346, 0.6599], ["O", 0.2047, 0.0204, 0.1114], ["O", 0.4516, 0.1971, 0.4216], ["Sr", 0.7102, 0.6648, 0.7403], ["O", 0.5056, 0.119, 0.1462], ["O", 0.0265, 0.1784, 0.0347], ["Sr", 0.7503, 0.5201, 0.0417], ["O", 0.8059, 0.0421, 0.0838], ["O", 0.1822, 0.0604, 0.3529], ["O", 0.4191, 0.7728, 0.0457], ["Sr", 0.8772, 0.7242, 0.4701], ["O", 0.6848, 0.0988, 0.2493], ["Ta", 0.8722, 0.7401, 0.9415], ["Sr", 0.6222, 0.7668, 0.0911], ["O", 0.3016, 0.3211, 0.5674]]}, "structure_after_r2scan": {"lattice_angstrom": [[12.676, 0.028, -0.093], [0.028, 12.023, -0.021], [-0.093, -0.021, 12.407]], "sites_fractional": [["Sr", 0.7086, 0.2805, 0.3388], ["Sr", 0.962, 0.4304, 0.3543], ["Sr", 0.5343, 0.7095, 0.4949], ["O", 0.1678, 0.2346, 0.8517], ["Sr", 0.3749, 0.3973, 0.4211], ["O", 0.4908, 0.3073, 0.7554], ["O", 0.1843, 0.9637, 0.6118], ["Sr", 0.1403, 0.6476, 0.444], ["O", 0.151, 0.8401, 0.3771], ["Ta", 0.1901, 0.9303, 0.2518], ["O", 0.4139, 0.5203, 0.7935], ["Sr", 0.3612, 0.703, 0.2293], ["Ta", 0.5461, 0.4543, 0.7468], ["O", 0.1274, 0.9997, 0.8844], ["N", 0.6745, 0.3853, 0.6571], ["Sr", 0.9802, 0.9921, 0.0178], ["O", 0.8688, 0.8981, 0.4143], ["Sr", 0.0343, 0.8627, 0.7244], ["Sr", 0.283, 0.1352, 0.5218], ["Sr", 0.9886, 0.538, 0.7027], ["Ta", 0.5618, 0.5094, 0.2728], ["Sr", 0.9932, 0.7553, 0.2024], ["O", 0.9996, 0.4289, 0.5457], ["O", 0.19, 0.784, 0.1744], ["O", 0.0086, 0.7682, 0.0012], ["O", 0.9865, 0.6207, 0.3362], ["O", 0.0962, 0.2223, 0.5584], ["Sr", 0.4531, 0.7284, 0.8751], ["Sr", 0.3156, 0.8709, 0.4853], ["O", 0.4242, 0.8053, 0.6462], ["Sr", 0.5059, 0.051, 0.337], ["Sr", 0.035, 0.3464, 0.9385], ["Sr", 0.7638, 0.9805, 0.5621], ["O", 0.7344, 0.6254, 0.5486], ["Ta", 0.143, 0.3723, 0.5569], ["O", 0.8569, 0.3925, 0.9843], ["Sr", 0.8791, 0.2638, 0.5725], ["Sr", 0.4076, 0.2919, 0.1096], ["O", 0.4955, 0.9207, 0.8194], ["Sr", 0.1023, 0.1848, 0.2147], ["O", 0.8263, 0.7056, 0.0934], ["N", 0.5745, 0.455, 0.4206], ["Sr", 0.2947, 0.9577, 0.7723], ["O", 0.7971, 0.4151, 0.458], ["O", 0.0249, 0.7044, 0.602], ["O", 0.9143, 0.2425, 0.2847], ["O", 0.653, 0.8362, 0.6744], ["Sr", 0.3054, 0.6401, 0.6734], ["Sr", 0.5111, 0.1299, 0.8444], ["Ta", 0.2107, 0.1422, 0.9774], ["O", 0.6356, 0.495, 0.8602], ["N", 0.2229, 0.2626, 0.0777], ["Ta", 0.6834, 0.4778, 0.5317], ["Ta", 0.6476, 0.0835, 0.0964], ["Sr", 0.0497, 0.1355, 0.7376], ["O", 0.5339, 0.9262, 0.4983], ["O", 0.3377, 0.6701, 0.4593], ["Sr", 0.046, 0.9832, 0.4747], ["Sr", 0.6939, 0.9372, 0.8585], ["O", 0.6295, 0.0545, 0.7024], ["O", 0.5986, 0.9488, 0.0418], ["O", 0.5511, 0.5653, 0.6354], ["O", 0.661, 0.185, 0.9794], ["N", 0.6605, 0.4346, 0.1898], ["O", 0.8748, 0.8806, 0.8739], ["O", 0.7297, 0.1624, 0.4908], ["O", 0.0342, 0.9635, 0.2192], ["Sr", 0.188, 0.8195, 0.985], ["O", 0.27, 0.7605, 0.825], ["Sr", 0.3019, 0.3479, 0.7796], ["Sr", 0.7653, 0.3117, 0.8354], ["O", 0.4201, 0.0545, 0.6485], ["Sr", 0.8429, 0.2471, 0.1035], ["N", 0.3495, 0.113, 0.9387], ["Sr", 0.8568, 0.0367, 0.2837], ["O", 0.9365, 0.0124, 0.6374], ["O", 0.1729, 0.4252, 0.418], ["O", 0.3481, 0.9131, 0.2748], ["Sr", 0.4028, 0.9664, 0.0774], ["O", 0.1675, 0.4734, 0.68], ["O", 0.7049, 0.7441, 0.9237], ["Sr", 0.5642, 0.2038, 0.582], ["O", 0.9341, 0.3013, 0.7616], ["O", 0.4229, 0.4668, 0.2323], ["O", 0.8826, 0.6292, 0.8456], ["O", 0.5649, 0.6691, 0.2751], ["Ta", 0.524, 0.9296, 0.6594], ["O", 0.207, 0.0131, 0.1044], ["O", 0.44, 0.2072, 0.4236], ["Sr", 0.7115, 0.6628, 0.7416], ["O", 0.5036, 0.1224, 0.1435], ["O", 0.0058, 0.1829, 0.0373], ["Sr", 0.7382, 0.5245, 0.0307], ["O", 0.7972, 0.0379, 0.0868], ["O", 0.1932, 0.0606, 0.3499], ["O", 0.439, 0.7619, 0.0619], ["Sr", 0.8822, 0.7129, 0.4669], ["O", 0.6799, 0.104, 0.2479], ["Ta", 0.8676, 0.7428, 0.9476], ["Sr", 0.6305, 0.7676, 0.1112], ["O", 0.2911, 0.3249, 0.5848]]}, "run_times": ["r²SCAN and HSE06 on the channel's crystal in our DFT code (8 atoms): 26 s on 16 vCPUs (Intel Xeon).", "melt and quench of the insulator on the channel with PET-MAD, 10 runs (215 atoms): 377 to 1,113 s each on 16 vCPUs (AMD EPYC, Intel Xeon).", "r²SCAN relaxation of the stack in our DFT code, 10 runs (215 atoms): 126 to 241 s each on 16 vCPUs (AMD EPYC, Intel Xeon).", "melt, quench and vibrations of the glass with PET-MAD, on its energy's gradient, 6 runs (101 atoms): 3,227 to 3,886 s each on 4 vCPUs (AMD EPYC).", "r²SCAN relaxation of the glass in our DFT code, 6 runs (101 atoms): 283 to 1,439 s each on 16 vCPUs (AMD EPYC, Intel Xeon).", "levels of the glass in our DFT code, once with HSE06 and twice with dielectric-dependent PBE0, 6 runs (101 atoms): 286 to 399 s each on 16 vCPUs (AMD EPYC)."]}